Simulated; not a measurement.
{"formula": "Ba2Zn5Ge", "space_group": "Cmcm", "property": "relaxed structure and formation energy", "method": {"name": "r²SCAN", "program": "dft", "known_error": "On alloys and other crystals with few anions or none in our tests, it missed measured formation enthalpies by 0.05 eV per atom and volumes by 1.5% on average. Its competing phases and elements may have used any of our builds. Put on one zero, their energies agreed within 0.13 meV per atom in nine of ten, but about one magnetic run in fifty ended in another state."}, "notes": ["A learned potential took the relaxation's first steps, and DFT finished it. No distortion of lower symmetry was looked for, except any that an order of spins or orbitals brings, so the crystal may be unstable against one.", "The hull is built from a list of measured and predicted phases of these elements, in the same method. Most of those were relaxed by a learned potential and then loosely by DFT, which in a few left the potential's cell as it was.", "The states at the Fermi level are averaged over about 0.1 eV.", "A label such as Ba1 counts that element's sites, in the structure's order.", "The formation energy is relative to bcc Ba, hcp Zn and diamond Ge.", "Our list of phases has no other structure of this formula, so none was compared."], "values": {"formation_energy_eV_per_atom": -0.283, "energy_above_hull_meV_per_atom": 106, "cohesive_energy_eV_per_atom": 2.2, "band_gap_eV": 0.0, "states_at_fermi_level_per_eV_per_atom": 0.57, "unenhanced_sommerfeld_coefficient_mJ_per_K2_per_mol_of_atoms": 1.35, "density_g_per_cm3": 5.94, "volume_Å3_per_atom": 23.55, "magnetic_order": "none", "dimensions_of_bonding": 3, "is_polar": false, "nearest_neighbours_Å": {"Zn–Ge": 2.57, "Zn–Zn": 2.58, "Ba–Zn": 3.27}, "neighbours": {"Ba1": "10 Zn (2 at 3.29, 4 at 3.51 and 4 at 3.66 Å) and 4 Ge at 3.52 Å", "Ba2": "13 Zn at 3.27 to 3.41 Å and 2 Ge at 3.46 Å", "Zn1": "1 Ge at 2.57 Å, 6 Zn (2 at 2.63 and 4 at 3.21 Å) and 5 Ba (1 at 3.41 and 4 at 3.66 Å)", "Zn2": "6 Zn at 2.58 to 3.21 Å and 4 Ba (2 at 3.27, 1 at 3.29 and 1 at 3.31 Å)", "Zn3": "1 Ge at 2.60 Å, 4 Zn (1 at 2.63, 2 at 2.76 and 1 at 2.91 Å) and 5 Ba (1 at 3.39, 2 at 3.41 and 2 at 3.51 Å)", "Ge": "3 Zn (1 at 2.57 and 2 at 2.60 Å) and 6 Ba (2 at 3.46 and 4 at 3.52 Å)"}, "lowest_mixture_of_other_formulas": [{"formula": "BaZn5", "space_group": "Cmcm", "share_of_atoms": 0.625, "formation_energy_eV_per_atom": -0.26, "structure_is_from": "the Materials Project"}, {"formula": "BaZnGe", "space_group": "P6_3/mmc", "share_of_atoms": 0.312, "formation_energy_eV_per_atom": -0.596, "structure_is_from": "the Materials Project"}, {"formula": "Ba2Ge", "space_group": "Pnma", "share_of_atoms": 0.062, "formation_energy_eV_per_atom": -0.64, "structure_is_from": "the Materials Project"}], "energy_above_that_mixture_meV_per_atom": 106}, "structure": {"cell": {"a": 4.879, "b": 16.863, "c": 9.159}, "sites": [["Ba", "4a", 0, 0, 0], ["Ba", "4c", 0, 0.2096, 0.25], ["Zn", "4c", 0, 0.4116, 0.25], ["Zn", "8f", 0, 0.186, 0.6091], ["Zn", "8f", 0, 0.3505, 0.5138], ["Ge", "4c", 0, 0.5641, 0.25]], "relaxed_in": "r²SCAN", "before_relaxation": {"source": "a calculated one from the Alexandria database", "space_group": "Cmcm", "cell": {"a": 4.935, "b": 17.089, "c": 9.223}, "sites": [["Ba", "4a", 0, 0, 0], ["Ba", "4c", 0, 0.2097, 0.25], ["Zn", "4c", 0, 0.4118, 0.25], ["Zn", "8f", 0, 0.186, 0.6079], ["Zn", "8f", 0, 0.3504, 0.5156], ["Ge", "4c", 0, 0.5633, 0.25]]}}, "notes_on_the_results": {"notes": ["No lower state came from starting with parallel spins."]}, "run_times": {"relaxation_and_ground_state": ["The learned potential PET-MAD, first guess at the structure, which DFT may not use (16 atoms): 11 s on 4 vCPUs (AMD EPYC).", "r²SCAN single point, 2 runs (16 atoms): 38 s (96 k-points, light settings) and 41 s (24 k-points, spin-polarised) on 4 vCPUs (Intel Xeon).", "r²SCAN single point, 3 runs (16 atoms): from 21 s (96 k-points, spin-polarised, light settings) to 27 s (240 k-points) on 16 vCPUs (Intel Xeon), summing to 72 s.", "r²SCAN relaxation (16 atoms, 120 k-points, 5 steps): 29 s on 16 vCPUs (Intel Xeon).", "r²SCAN single point with band energies (16 atoms, 144 k-points, bands at 142 k-points): 27 s on 16 vCPUs (Intel Xeon).", "Together these used 40 vCPU-minutes."]}}